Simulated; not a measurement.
{"step": "CH2CHCHCH* + O* → CHCHCHCH* + OH*", "face": "Ru(0001)", "about": "Part of a network of reactions for the thermal atomic layer deposition of Ru on itself. The slab was cut from the crystal at rev-vdW-DF2's lattice (a = 2.711, c = 4.276 Å), and is 6.4 Å thick, with its lowest 50% of atoms held. In rev-vdW-DF2's tests of this slab with Cl, CO and an adatom, a finer k-mesh than the energies' moved an energy of adsorption by up to 0.01 eV (0.5%), a wider cell (where the site was the same) by 0.01 eV (0.6%), and more held layers by 0.07 eV (3.3%), where the percentages are of those energies' mean size.", "method": "Plane-wave PAW DFT in our DFT code. rev-vdW-DF2 made the structures and vibrations, from starts that learned potentials proposed, and r²SCAN+rVV10, optB88-vdW and RPBE are single points on those structures. optB88-vdW is close kin to rev-vdW-DF2, so their agreement shows little, and RPBE has no dispersion, so it binds large fragments too weakly. A star marks what is adsorbed. Each fragment is alone in its cell on a clean face, where a film that grows is crowded and rough. Energies are electronic, with no zero-point energy unless they say so. The slab is Ru64, with its lowest 32 atoms held, in a cell of 1.02 nm² by 22.5 Å, with a dipole correction. Its k-mesh is 2×2 shifted for structures and 3×3 shifted for energies, which are extrapolated from a Gaussian smearing of 0.2 eV. Each energy had a search for lower electronic states. rev-vdW-DF2's also tested for a magnet, and the other methods have spin only where it found one. Wavenumbers are with the slab held still, so by the reduced mass the stretch of a bond to one of its atoms is too low, by up to about half where that atom is much the lighter. Reactants and products are each at their lowest found, and apart, from runs that aren't among those timed here. Atoms count as bonded within 1.22 times the sum of their covalent radii plus 0.1 Å, and hollows of different stacking aren't told apart.", "search": "The learned potential PET-MAD began 18 scans and 40 guesses with the bonds half made, and refined the lowest, which it also tried at 24 other places. Another learned potential climbed from 32 copies of the lowest tops. DFT tried 3 of the lowest paths, and a lower one may exist. Moves between sites and conformers are taken to be faster than the step. One calculator jumped between all these structures, which is the likely cause of any warning on its trajectory's energy.", "known_errors": ["Against 15 barriers of small molecules on Ru, Rh, Ir and NiAl, derived from measurements (three are those of functionals that match molecular beams, one of them RPBE), the mean absolute error was 0.41 eV (46% of the mean size) in rev-vdW-DF2, 0.50 (55%) in r²SCAN+rVV10, 0.35 (39%) in optB88-vdW and 0.16 (18%) in RPBE. On average rev-vdW-DF2 put the 7 from the gas 0.56 eV (77%) too low, the 5 splittings on the surface 0.29 eV (31%) too low and the 3 recombinations 0.28 eV (22%) too high. In rev-vdW-DF2, 29 differences between them of over 0.2 eV (0.87 on average) were 58% off, and 86% had the right sign. So rev-vdW-DF2 missed our pass mark (0.2 eV and 25%, with differences under 50% off and 85% right in sign). RPBE met it. Trends between faces are barely tested. No measured case had a halogen, a precursor or a large ligand, or was on Mo or a silicide.", "A random 162 steps were searched again on PET-MAD alone, about three times as hard and from another seed. In rev-vdW-DF2 its top was over 0.1 eV lower (about 14% of a typical barrier) in 24, and that much higher in 11. Only 10 of the lower ones were converged saddles that lead to the products, and those were at most 0.5 eV lower.", "As a test of the program alone, VASP made r²SCAN+rVV10 single points on the same structures for 1099 steps of smaller fragments without spin. Its barriers differed from our DFT code's by a mean 0.004 eV (0.6% of their mean size), and by at most 0.03."], "outcome": "The top is a saddle that was converged on DFT's forces, with a negative curvature along its mode. DFT relaxations from its two sides gave the structures before and after it. Those could stop at 0.05 eV/Å, so either may be a shelf and no true minimum.", "top_above_the_reactants_eV": {"rev-vdW-DF2": 1.55, "r²SCAN+rVV10": 1.66, "optB88-vdW": 1.67, "RPBE": 1.66, "range": "0.12 eV, 7% of their mean size (0.12 eV without RPBE)"}, "reaction_energy_eV": {"rev-vdW-DF2": 0.28, "r²SCAN+rVV10": 0.29, "optB88-vdW": 0.41, "RPBE": 0.38, "range": "0.13 eV, 38% of their mean size (0.13 eV without RPBE)", "signs": "agree"}, "rates": {"about": "By transition-state theory, at kT/h over the highest in free energy of the top and the two sides, with no tunnelling, diffusion or count of equivalent paths. Where two fragments meet, a constant is per site, and is to be multiplied by both coverages. The adsorbate's atoms vibrate harmonically on a rigid slab, with imaginary modes and those under 50 cm⁻¹ raised to that, which understates the entropy of what is loosely bound.", "°C": [200, 300, 400], "forward": {"rev-vdW-DF2_zero_point_change_to_the_top_eV": -0.18, "rev-vdW-DF2_prefactor_over_the_top_at_300_°C_per_s": "3.3e+12", "log10_rate_constant_per_s": {"rev-vdW-DF2": [-2.2, 0.4, 2.3], "r²SCAN+rVV10": [-3.3, -0.5, 1.5], "optB88-vdW": [-3.4, -0.6, 1.4], "RPBE": [-3.3, -0.5, 1.5], "range": [1.2, 1.0, 0.9], "range_without_RPBE": [1.2, 1.0, 0.9]}}, "backward": {"rev-vdW-DF2_zero_point_change_to_the_top_eV": -0.1, "rev-vdW-DF2_prefactor_over_the_top_at_300_°C_per_s": "3.8e+12", "log10_rate_constant_per_s": {"rev-vdW-DF2": [0.1, 2.3, 3.8], "r²SCAN+rVV10": [-1.0, 1.4, 3.1], "optB88-vdW": [0.2, 2.4, 3.9], "RPBE": [0.0, 2.2, 3.8], "range": [1.2, 1.0, 0.8], "range_without_RPBE": [1.2, 1.0, 0.8]}}}, "in_rev-vdW-DF2": {"apart": {"CH2CHCHCH*": "C to 3 Ru; H to 1 Ru; C to 1 Ru (×3)", "O*": "O to 3 Ru", "CHCHCHCH*": "C to 3 Ru (×2); H to 1 Ru (×2); C to 1 Ru (×2)", "OH*": "O to 3 Ru"}, "along_the_path": {"before": {"eV_against_the_top_on_the_structures_mesh": -1.32, "parting_C7–H8_Å": 1.1, "forming_H8–O10_Å": 2.63, "bonded": "C to 3 Ru; H to 1 Ru; C to 1 Ru (×3); O to 3 Ru"}, "top": {"eV_against_the_top_on_the_structures_mesh": 0.0, "parting_C7–H8_Å": 1.57, "forming_H8–O10_Å": 1.29, "bonded": "C to 3 Ru; H to 1 Ru (×2); C to 1 Ru (×2); C to 2 Ru; O to 3 Ru"}, "after": {"eV_against_the_top_on_the_structures_mesh": -0.86, "parting_C7–H8_Å": 3.12, "forming_H8–O10_Å": 0.97, "bonded": "C to 3 Ru (×2); C to 1 Ru (×2); O to 3 Ru"}}, "at_the_top": {"bonds_to_the_slab_Å": {"C1–Ru(s)": [2.04, 2.17, 2.23], "H2–Ru(s)": [2.0], "C3–Ru(s)": [2.16], "C5–Ru(s)": [2.21], "C7–Ru(s)": [2.14, 2.24], "H8–Ru(s)": [1.87], "O10–Ru(s)": [2.09, 2.12, 2.14]}, "own_bonds_Å": {"C1–H2": 1.16, "C1–C3": 1.44, "C3–C5": 1.49, "C5–C7": 1.44}, "bader_charge_e": -1.39, "bader_charges_e": {"C1": -0.41, "C3": -0.09, "C5": -0.09, "C7": -0.39, "O10": -0.93}, "work_function_eV": {"clean": 5.3, "with_it": 4.7}, "d_band_centre_of_the_bonded_atoms_when_clean_eV": -1.46, "largest_move_of_a_slab_atom_Å": 0.14, "wavenumbers_cm-1": "1605i 178 236 287 299 320 375 393 417 450 466 537 564 702 738 791 847 910 996 1070 1119 1169 1182 1281 1320 1450 2400 2931 2974 2982", "structure_Å": "C1 0.00 0.00 1.46; H2 -0.91 -0.54 1.92; C3 0.30 1.26 2.08; H4 -0.42 1.69 2.80; C5 1.71 1.72 2.17; H6 2.37 1.18 2.87; C7 2.07 3.06 1.80; H8 0.81 3.99 1.85; H9 2.90 3.53 2.35; O10 -0.17 4.71 1.42; Ru(s) -1.54 -0.76 0.03; Ru(s) 1.26 -0.79 0.07; Ru(s) -0.18 1.59 0.00; Ru(s) 2.54 1.65 0.12; Ru(s) 1.26 3.94 0.03; Ru(s) -1.55 3.92 0.06; Ru(s) -0.15 6.33 0.07"}}, "run_times": ["a search for a fragment's poses with the learned potential PET-MAD (73 atoms): 453 s on 16 vCPUs (AMD EPYC).", "a search for a step's saddles with the learned potential PET-MAD (74 atoms): 1,730 s on 16 vCPUs (AMD EPYC).", "rev-vdW-DF2 search for a saddle and its ends in our DFT code, with the learned potential PET-MAD choosing the steps (74 atoms): 968 s on 16 vCPUs (AMD EPYC).", "rev-vdW-DF2 relaxation of a slab in our DFT code (64 atoms): 29 s on 16 vCPUs (AMD EPYC).", "rev-vdW-DF2 single point on a slab in our DFT code, with a search for lower electronic states, 3 runs (64 to 74 atoms): 16 to 365 s each on 16 vCPUs (AMD EPYC).", "r²SCAN+rVV10 single point on a slab in our DFT code, with a search for lower electronic states, 2 runs (64 to 74 atoms): 130 to 175 s each on 16 vCPUs (AMD EPYC).", "optB88-vdW single point on a slab in our DFT code, with a search for lower electronic states, 2 runs (64 to 74 atoms): 32 to 69 s each on 16 vCPUs (AMD EPYC).", "RPBE single point on a slab in our DFT code, with a search for lower electronic states, 2 runs (64 to 74 atoms): 24 to 54 s each on 16 vCPUs (AMD EPYC).", "searches for saddles and their ends with a learned potential, and not DFT (74 atoms): 13 s on one shared H100.", "rev-vdW-DF2 force constants of an adsorbate by finite differences in our DFT code, 2 runs (74 atoms): 574 to 606 s each on 16 vCPUs (AMD EPYC, Intel Xeon)."]}